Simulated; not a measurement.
{"formula": "Rb2GdYSe4", "space_group": "P-3m1", "property": "refractive index and optical absorption", "method": {"name": "r²SCAN+rVV10 by independent particles, moved to HSE06's gap, without excitons, local fields, phonons or spin–orbit coupling", "program": "dft", "known_error": "We have no test on magnets, and in our tests on 54 other crystals with direct gaps over 1.2 eV, it missed the refractive index measured below the gap by 3% on average."}, "notes": ["In a magnet one shift for all transitions is crude, and those within an ion's own shell, which colour many such crystals, are missing. r²SCAN+rVV10 misplaces the f levels of Gd, so the transitions from or to them are unreliable.", "The onsets share the error of HSE06's gap. In our tests on 150 semiconductors to which it gave 1 to 4 eV, HSE06 missed the measured gap by 0.3 eV on average, and was up to about 1 eV too narrow in ionic ones.", "The remaining notes are on the crystal's structure and ground state.", "The gap in r²SCAN+rVV10 is typically 20 to 30% too narrow, by our tests.", "r²SCAN+rVV10 can choose the wrong magnetic order, or give one to a crystal that really has none."], "caution": "Some of these results are doubtful; see the notes after them.", "values": {"refractive_index_at_long_wavelengths": 2.27, "electronic_permittivity": 5.15, "refractive_index_at_589_nm": 2.42, "refractive_index_at_589_nm_by_polarisation": {"across c": 2.46, "along c": 2.32}, "birefringence_at_long_wavelengths": 0.102, "birefringence_at_589_nm": 0.143, "abbe_number": 11, "onset_of_direct_absorption_at_1_per_μm_eV": 3.21, "onset_above_band_gap_eV": 0.42, "onset_of_direct_absorption_at_10_per_μm_eV": 3.51, "direct_absorption_at_589_nm_per_μm": 0, "efficiency_of_an_ideal_solar_cell_0.5_μm_thick_by_direct_absorption_percent": 3.4}, "structure": {"cell": {"a": 4.215, "c": 15.823}, "sites": [["Rb", "2d", "1/3", "2/3", 0.2509], ["Gd", "1a", 0, 0, 0], ["Y", "1b", 0, 0, 0.5], ["Se", "2d", "1/3", "2/3", 0.5983], ["Se", "2d", "1/3", "2/3", 0.8999]], "relaxed_in": "r²SCAN+rVV10", "starting_structure": "a calculated one from the Open Quantum Materials Database"}, "ground_state": {"method": "r²SCAN+rVV10", "program": "dft", "energy_above_hull_meV_per_atom": 2, "magnetic_order": "antiferromagnetic"}, "notes_on_the_results": {"notes": ["Every transition is moved up by 0.47 eV, which makes the least direct gap 2.79 eV, as in HSE06. That is also its band gap.", "The transition across r²SCAN+rVV10's least direct gap is weak: its Kane energy 2|p|²/m is 0.15 eV, as a mean over polarisations (0.22 across c and 0.01 along c). That is summed over the 4 transitions within about 0.03 eV of the lowest. The first transition at that point whose mean Kane energy is 1 eV or more lies 0.64 eV higher.", "Direct absorption that is under 1 per μm, but can still matter in a thick piece, begins at the least direct gap of 2.79 eV.", "Some polarisation reaches 1 per μm at 3.00 eV, and at 3.42 eV all of them do, a spread of 0.41 eV. By axis, it is first reached at 3.17 eV across c and 3.41 eV along c.", "Up to 10 eV, the mean ε₂, smoothed by 0.1 eV, has peaks of 7.9 at 4.1 eV and 7.6 at 6.4 eV.", "Sunlight (AM1.5G) offers 3.2 mA/cm² above the band gap of 2.79 eV, of which a film 500 nm thick on a mirror, with no reflection at its front, absorbs 1.5. With only the radiative loss of a perfect absorber with that gap, a film's efficiency would be 3.4%.", "The order of its spins splits polarisations that the given structure makes alike, so the spread of the onsets is unsure, and the birefringence may owe something to that order."]}, "run_times": {"this_property": ["HSE06 single point with band energies (16 atoms, 15 k-points, bands at 6 k-points, spin-polarised): 1.9 min on 16 vCPUs (Intel Xeon).", "PBEsol+U single point (16 atoms, 10 k-points, spin-polarised): 24 s on 4 vCPUs (Intel Xeon).", "HSE06 single point (16 atoms, 15 k-points, spin-polarised): 48 s on 16 vCPUs (Intel Xeon).", "r²SCAN+rVV10 single point with independent-particle optics (16 atoms, 144 k-points, 230 bands, k·p interpolation between the k-points, spin-polarised): 3.3 min on 16 vCPUs (Intel Xeon).", "r²SCAN+rVV10 single point with independent-particle optics (16 atoms, 144 k-points, 1 k-point for the optics, 65 empty bands, spin-polarised): 64 s on 16 vCPUs (AMD EPYC).", "Together these used 1.9 vCPU-hours."]}}